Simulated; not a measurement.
{"formula": "C14H12O4", "space_group": "P-1", "property": "relaxed structure and formation energy", "method": {"name": "r²SCAN+rVV10", "program": "dft", "known_error": "On molecular and organic crystals with hydrogen in our tests, none with a Hubbard U, it put 14 formation energies 0.1 eV per atom below their measured enthalpies, and made volumes 5% too small, on average. Its competing phases and elements may have used any of our builds. Put on one zero, their energies agreed within 0.13 meV per atom in nine of ten, but about one magnetic run in fifty ended in another state."}, "notes": ["The hull is built from a list of measured and predicted phases of these elements, in the same method. Most of those were relaxed by a learned potential and then loosely by DFT, which in a few left the potential's cell as it was.", "The formation energy leaves out zero-point energy, which matters with so much hydrogen.", "The cohesive energy is relative to free atoms, and not to free molecules.", "An organic compound can lie far above the hull and still keep, since its bonds change only over high barriers.", "The groups are judged by their atoms' distances, and leave out bonds to metals.", "A label such as C1 counts that element's sites, in the structure's order.", "The formation energy is relative to graphite, H₂ molecules and O₂ molecules.", "Our list of phases has no other structure of this formula, so none was compared.", "In a crystal of molecules, the gap in r²SCAN+rVV10 was typically 35 to 45% narrower than by G₀W₀ in our tests."], "structure": {"cell": {"a": 5.654, "b": 9.14, "c": 10.836, "alpha": 97.67, "beta": 94.01, "gamma": 102.13}, "sites": [["C", "2i", 0.0344, 0.1486, 0.2817], ["C", "2i", 0.0684, 0.9625, 0.8188], ["C", "2i", 0.1023, 0.8218, 0.6198], ["C", "2i", 0.2222, 0.4782, 0.1384], ["C", "2i", 0.2802, 0.5702, 0.2525], ["C", "2i", 0.29, 0.2817, 0.9754], ["C", "2i", 0.3074, 0.0458, 0.8234], ["C", "2i", 0.3379, 0.9056, 0.6204], ["C", "2i", 0.3658, 0.3767, 0.0976], ["C", "2i", 0.3732, 0.5402, 0.7086], ["C", "2i", 0.424, 0.1584, 0.9363], ["C", "2i", 0.4381, 0.0164, 0.7221], ["C", "2i", 0.431, 0.6315, 0.8243], ["C", "2i", 0.485, 0.5617, 0.3309], ["H", "2i", 0.0406, 0.0149, 0.1052], ["H", "2i", 0.0305, 0.6831, 0.2285], ["H", "2i", 0.0936, 0.7038, 0.4537], ["H", "2i", 0.0624, 0.4838, 0.0801], ["H", "2i", 0.2193, 0.2132, 0.2842], ["H", "2i", 0.2188, 0.5481, 0.6468], ["H", "2i", 0.3051, 0.34, 0.5208], ["H", "2i", 0.3172, 0.7097, 0.8516], ["H", "2i", 0.4435, 0.8814, 0.5435], ["H", "2i", 0.3897, 0.7871, 0.0777], ["H", "2i", 0.3772, 0.9197, 0.2777], ["H", "2i", 0.444, 0.1016, 0.0182], ["O", "2i", 0.0017, 0.2945, 0.4739], ["O", "2i", 0.1167, 0.2994, 0.908], ["O", "2i", 0.1497, 0.6722, 0.2956], ["O", "2i", 0.4717, 0.3471, 0.5588]], "relaxed_in": "r²SCAN+rVV10", "before_relaxation": {"source": "a measured one from the Crystallography Open Database", "space_group": "P-1", "cell": {"a": 5.707, "b": 9.346, "c": 11.202, "alpha": 100.11, "beta": 94.79, "gamma": 100.62}, "sites": [["C", "2i", 0.021, 0.1498, 0.2796], ["C", "2i", 0.0806, 0.9585, 0.8207], ["C", "2i", 0.103, 0.827, 0.621], ["C", "2i", 0.2216, 0.4799, 0.1387], ["C", "2i", 0.2779, 0.5715, 0.2512], ["C", "2i", 0.2893, 0.2808, 0.9768], ["C", "2i", 0.3063, 0.0455, 0.8249], ["C", "2i", 0.3267, 0.9126, 0.6222], ["C", "2i", 0.3626, 0.3771, 0.0988], ["C", "2i", 0.3836, 0.5392, 0.7095], ["C", "2i", 0.4221, 0.1577, 0.9375], ["C", "2i", 0.4249, 0.0205, 0.7239], ["C", "2i", 0.4394, 0.6309, 0.8233], ["C", "2i", 0.4769, 0.563, 0.3291], ["H", "2i", 0.0049, 0.0265, 0.1126], ["H", "2i", 0.0565, 0.6867, 0.238], ["H", "2i", 0.0751, 0.7182, 0.4671], ["H", "2i", 0.0877, 0.486, 0.088], ["H", "2i", 0.173, 0.207, 0.2802], ["H", "2i", 0.251, 0.546, 0.6582], ["H", "2i", 0.3428, 0.3388, 0.5313], ["H", "2i", 0.3439, 0.6986, 0.848], ["H", "2i", 0.4113, 0.8981, 0.5551], ["H", "2i", 0.4179, 0.7977, 0.0769], ["H", "2i", 0.4237, 0.922, 0.276], ["H", "2i", 0.4397, 0.1058, 0.0044], ["O", "2i", 0.0023, 0.286, 0.4747], ["O", "2i", 0.124, 0.2988, 0.9097], ["O", "2i", 0.1466, 0.6742, 0.2945], ["O", "2i", 0.4812, 0.3446, 0.5611]]}}, "values": {"formation_energy_eV_per_atom": -0.276, "energy_above_hull_meV_per_atom": 194, "cohesive_energy_eV_per_atom": 5.19, "band_gap_eV": 2.65, "gap_is_direct": false, "least_direct_gap_eV": 2.68, "density_g_per_cm3": 1.5, "volume_Å3_per_atom": 9.0, "magnetic_order": "none", "covalent_groups_of_non_metals_per_formula_unit": {"C14H12O4": 1}, "dimensions_of_bonding": 0, "is_polar": false, "nearest_neighbours_Å": {"H–O": 0.98, "C–H": 1.08, "C–O": 1.23, "C–C": 1.38}, "neighbours": {"C1, C2, C4, C8, C10, C12 and C13": "1 H at 1.08 to 1.09 Å and 2 C at 1.38 to 1.40 Å (C–C–C 119 to 122°)", "C3, C5, C6 and C14": "1 O at 1.23 to 1.37 Å and 2 C at 1.38 to 1.52 Å", "C7 and C9": "3 C at 1.39 to 1.50 Å", "C11": "2 H at 1.10 Å (105° apart) and 2 C at 1.50 and 1.52 Å (C–C–C 116°)", "H1, H4, H5, H6, H8, H9, H10, H11 and H12": "1 C at 1.08 to 1.10 Å", "H2 and H7": "1 O at 0.99 Å, facing 1 O at 1.69 to 1.70 Å (O–H···O 166 to 167°)", "H3": "1 O at 0.98 Å, facing 1 O at 1.76 Å (O–H···O 158°)", "O1, O3 and O4": "1 H at 0.98 to 0.99 Å and 1 C at 1.34 to 1.37 Å", "O2": "1 C at 1.23 Å"}, "lowest_mixture_of_other_formulas": [{"formula": "C", "share_of_atoms": 0.433}, {"formula": "H2O", "space_group": "R-3", "share_of_atoms": 0.4, "formation_energy_eV_per_atom": -1.067, "structure_is_from": "the Materials Project"}, {"formula": "CH4", "space_group": "I-43m", "share_of_atoms": 0.167, "formation_energy_eV_per_atom": -0.258, "structure_is_from": "the Materials Project"}], "energy_above_that_mixture_meV_per_atom": 194}, "measured": ["Measured at an unlisted temperature: a = 5.707 Å, b = 9.346 Å, c = 11.202 Å, α = 100.11°, β = 94.79° and γ = 100.62° (Xiao et al., Acta Crystallographica E, 2010; COD 2224698). The relaxed volume is 6.0% smaller. In the measured cell, the relaxed fractional coordinates put every atom but H within 0.10 Å of its measured place, and every H within 0.29 Å. A measured place of H is often rough, above all where it was found with X-rays, which hardly see H and put it too near the atom that it is bonded to."], "notes_on_the_results": {"notes": ["DFT reaches this structure both by itself and after a learned potential has taken the relaxation's first steps. No distortion of lower symmetry was looked for, except any that an order of spins or orbitals brings, so the crystal may be unstable against one.", "Its volume ends 6% smaller than in the measured structure from which it began. The calculation leaves out thermal and zero-point expansion.", "The strongest bonds, judged by their lengths, form separate C₁₄H₁₂O₄ groups, and the shortest contact between those is H–O at 1.69 Å. Between atoms other than H it is O–O at 2.66 Å.", "No moments survive from a start with parallel spins.", "The band gap is indirect, from the zone-boundary point k = (0.5, 0, 0) to the zone-boundary point k = (0.5, 0, −0.5). At their nearest, the two edges' k-points lie 0.29 Å⁻¹ apart. The least direct gap lies at a point near k = (0.47, −0.14, 0.37). Here k is in the reciprocal axes of the conventional cell."]}, "run_times": {"relaxation_and_ground_state": ["The learned potential PET-MAD, first guess at the structure, which DFT may not use (60 atoms): 40 s on 4 vCPUs (AMD EPYC).", "r²SCAN+rVV10 single point, 2 runs (60 atoms, spin-polarised): 13 s (16 k-points) and 24 s (20 k-points) on 16 vCPUs (AMD EPYC).", "r²SCAN+rVV10 relaxation, 4 runs (60 atoms): from 9 s (20 k-points, 2 steps) to 33 s (16 k-points, 14 steps) on 16 vCPUs (AMD EPYC), summing to 87 s.", "r²SCAN+rVV10 single point with band energies, 3 runs (60 atoms, 20 k-points): from 11 s (bands at 30 k-points) to 19 s (bands at 84 k-points) on 16 vCPUs (AMD EPYC), summing to 47 s.", "Together these used 48 vCPU-minutes."]}}